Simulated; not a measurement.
{"formula": "Sr4Zr3TiO12", "space_group": "P-1", "property": "point defect", "of": {"defect": "Zr vacancy", "site": ["Zr", "1b", 0, 0, 0.5]}, "method": {"name": "HSE06 supercell at one k-point, with the atoms held where r²SCAN left them after a search in PBEsol, and corrected for its size", "program": "VASP 6.6.1, with our DFT code for the band gap and the permittivities, and pydefect 0.10.1 for the correction", "known_error": "This sort of defect wasn't checked systematically, but donors' levels deeper than 0.1 eV were 0.3 eV from measured ones on average, and anion vacancies' 0.5 eV."}, "notes": ["Only the nearest neighbours are listed, so longer bonds may be left out.", "In such a compound of Ti, HSE06's gap may be too wide as well as too narrow, and the levels' depths err with it.", "The remaining notes are on the crystal's structure and ground state.", "In a wide-gap oxide of Ti, V, Nb, Ta, Mo or W, the gap in r²SCAN is typically 0 to 15% below the measured edge of absorption, by our tests."], "caution": "Some of these results are doubtful; see the notes after them.", "values": {"host_band_gap_eV": 4.24, "stable_charges": null, "transition_levels": [{"charges": "+4/+2", "above_valence_band_eV": null, "below_conduction_band_eV": null}, {"charges": "+2/0", "above_valence_band_eV": null, "below_conduction_band_eV": null}, {"charges": "0/-4", "above_valence_band_eV": 1.44, "below_conduction_band_eV": 2.79}]}, "structure": {"cell": {"a": 5.736, "b": 5.742, "c": 8.138, "alpha": 89.94, "beta": 89.97, "gamma": 89.94}, "sites": [["Sr", "2i", 0.0022, 0.4805, 0.7416], ["Sr", "2i", 0.4975, 0.9778, 0.7421], ["Zr", "1a", 0, 0, 0], ["Zr", "1b", 0, 0, 0.5], ["Zr", "1e", 0.5, 0.5, 0], ["Ti", "1h", 0.5, 0.5, 0.5], ["O", "2i", 0.0636, 0.9849, 0.2511], ["O", "2i", 0.2023, 0.7017, 0.9663], ["O", "2i", 0.2417, 0.7264, 0.5309], ["O", "2i", 0.2735, 0.241, 0.5287], ["O", "2i", 0.2985, 0.2022, 0.9694], ["O", "2i", 0.4424, 0.4916, 0.2592]], "relaxed_in": "r²SCAN", "starting_structure": "a calculated one from the Materials Project"}, "ground_state": {"method": "r²SCAN", "program": "our DFT code", "energy_above_hull_meV_per_atom": 14, "magnetic_order": "none"}, "notes_on_the_results": {"notes": ["Charges from +4 to −4 were calculated, in a supercell of 80 atoms whose images lie 11.5 Å apart. There, at one mean-value k-point, away from Γ, VASP relaxed 67 defect structures with PBEsol, and then, with r²SCAN, the best at each charge that the defect held. A relaxation stops, often at its first step in the second functional, once it is predicted to gain under 4 meV more in the first or 8 meV in the second, and that gain is counted. One that runs out of steps may have up to 50 meV left. The size correction (after Kumagai and Oba) uses a static permittivity of 65 to over 200 by axis. Of three sites it is on the one that is lowest at a charge of −4, by 1.15 and 1.76 eV in PBEsol. Its other charges were started only there, and on another site its levels may differ.", "VASP then ran HSE06 on nine of the defect's structures and on the perfect cell, with the atoms held. Those are the states that were stable in r²SCAN or might become so, and the hybrid hasn't tested any other charge. The valence-band top is the perfect cell's highest level, moved by r²SCAN's step from its k-point to the true top, and the gap of 4.2 eV is HSE06's by our DFT code.", "The study in r²SCAN has these doubts. At a charge of +2, but for the move of the valence-band top to HSE06's, holes are bound hardly more deeply than in the perfect crystal, if at all, and may lie on the host. So that charge isn't counted. Whether a charge more positive than 0 is stable isn't known, since that turns on an energy that this method can't give. The hybrid ran only on its structures, so a level beside a charge of +2 isn't settled here either.", "As the Fermi level rises through the gap, the defect's charge seems to go from +4 to +2, then 0, then −4. (+4/+2) isn't settled: at a charge of +3, its electron might trap itself in so polar a crystal, and no distortion that would trap it was calculated. Whatever that state's energy, the charges +4 and +2 cross 1.04 eV above the valence-band top and 3.19 eV below the conduction-band bottom. The charge of +2 may not be stable at all, since the state at a charge of +3 may lie lower. (+2/0) isn't settled, and came out 1.30 eV above the valence-band top and 2.93 eV below the conduction-band bottom. It takes more than one electron at once, but there the charge +1 lies 0.09 eV higher, so near that a negative U isn't shown. (0/−4) lies 1.44 eV above the valence-band top and 2.79 eV below the conduction-band bottom. It takes more than one electron at once (negative U), and there the charge −1 lies 0.18 eV higher, −2 lies 0.33 eV higher and −3 lies 0.53 eV higher.", "Counting from the valence-band top, the study from r²SCAN's energies, in the same gap, has (+4/+2) unsettled at 1.02 eV; (+2/0) at 1.29 eV; (0/−4) at 1.36 eV. Not all of that study's levels are settled.", "At a charge of −4, its 6 nearest O (at first 2.06 to 2.11 Å away) move about 0.15 Å outwards. At a charge of 0, one O atom nearby moves 1.8 Å, and then has 2 O at 1.46 Å. At a charge of +2, one O atom nearby moves 1.4 Å towards the site, and then has 2 O at 1.42 to 1.62 Å, while one other O atom moves 1.3 Å towards the site, and 4 atoms have between them formed 2 O–O bonds of 1.41 Å. At a charge of +4, one O atom nearby moves 2.1 Å, into the empty site, and then has 1 O at 1.37 Å, while one other O atom moves 1.5 Å away from the site, and 6 atoms have between them formed 3 O–O bonds of 1.37 to 1.49 Å.", "At a charge of −1, HSE06 leaves a force of 1.6 eV/Å, net of any in the perfect cell, on an atom of a localised state that misses being stable by 0.18 eV, so that state might gain up to some tenths of an eV by relaxing.", "At a charge of −2 at least one starting structure didn't settle, or rearranged the whole cell, and is left out. At a charge of −2 or above, the vacancy's holes can bond the anions around it in many ways. So further starting structures brought those anions together, or moved one towards the empty site. The most promising new structures, if any, were also relaxed in r²SCAN, and count where it finds them clearly lower. A still lower one isn't ruled out."]}, "run_times": {"this_property": ["Our DFT code, r²SCAN single point (20 atoms, 36 k-points): 22 s on 4 vCPUs (Intel Xeon Platinum 8488C).", "Our DFT code, HSE06 single point (20 atoms, 24 k-points): 62 s on 16 vCPUs (AMD EPYC).", "Our DFT code, r²SCAN single point with band energies (20 atoms, 64 k-points, bands at 4 k-points): 23 s on 4 vCPUs (Intel Xeon Platinum 8488C).", "Our DFT code, r²SCAN DFPT Γ-point phonons, permittivity and Born charges with their ground state (20 atoms, 36 k-points, further k-points of its own for the field's response): 3.0 min on 4 vCPUs (Intel Xeon 6975P-C).", "Our DFT code, r²SCAN DFPT Γ-point phonons with their ground state (20 atoms, 150 k-points): 2.1 min on 16 vCPUs (AMD EPYC).", "pydefect, finite-size charge corrections, 80 runs: 2 to 4 s each on 4 vCPUs, summing to 3.5 min.", "Its runs, timed or not, include those on the perfect crystal, and the semilocal search for the defect's structures."]}}